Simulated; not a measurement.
{"formula": "Li2PaTiS4", "space_group": "P2/m", "property": "relaxed structure and formation energy", "method": {"name": "r²SCAN", "program": "dft", "known_error": "On compounds of Pa to Cm in our tests, with or without rVV10, it missed over 50 measured formation enthalpies by 0.07 to 0.08 eV per atom and 147 volumes by 2.2% on average. Its competing phases and elements may have used any of our builds. Put on one zero, their energies agreed within 0.13 meV per atom in nine of ten, but about one magnetic run in fifty ended in another state."}, "notes": ["A learned potential took the relaxation's first steps, and DFT finished it. No distortion of lower symmetry was looked for, except any that an order of spins or orbitals brings, so the crystal may be unstable against one.", "The values with spin–orbit coupling rest on a further run, with no atom moved and the spins started along c. All the others leave it out. With Pa to Cm we haven't tested the coupling's effect on the formation energy against measurement, and it can differ much between functionals and between programs.", "The hull is built from a list of measured and predicted phases of these elements, in the same method. Most of those were relaxed by a learned potential and then loosely by DFT, which in a few left the potential's cell as it was.", "In our tests the cohesive energies of 22 transition metals missed by 0.4 eV per atom on average, and a compound carries its elements' errors in proportion.", "In our tests the cohesive energies of Th to Cm missed by up to 1 eV per atom.", "A label such as Li1 counts that element's sites, in the structure's order.", "Our list of phases has no other structure of this formula, so none was compared.", "Few compounds of Pa have been made, so a missing competing phase is likelier than usual.", "A partly filled 5f shell has several states in r²SCAN, and a calculation can end in one that is up to 0.1 eV per atom above the lowest, with another gap and another ranking of the magnetic orders.", "The moments on protactinium are the spins alone, without the orbital moment, which opposes the spin and is usually as large or larger. The real moments on protactinium, and their order, may be quite different, or they may vanish.", "Protactinium has no stable isotope, so this crystal is radioactive.", "r²SCAN can give a metal moments that are too large, or that the real one lacks, and can choose the wrong order."], "caution": "Some of these results are doubtful; see the notes after them.", "structure": {"cell": {"a": 6.378, "b": 3.742, "c": 6.622, "beta": 108.54}, "sites": [["Li", "1a", 0, 0, 0], ["Li", "1e", 0.5, 0.5, 0], ["Pa", "1f", 0, 0.5, 0.5], ["Ti", "1g", 0.5, 0, 0.5], ["S", "2m", 0.2648, 0, 0.7565], ["S", "2n", 0.269, 0.5, 0.2595]], "relaxed_in": "r²SCAN", "before_relaxation": {"source": "a calculated one from the Alexandria database", "space_group": "P2/m", "cell": {"a": 6.299, "b": 3.735, "c": 6.627, "beta": 108.5}, "sites": [["Li", "1a", 0, 0, 0], ["Li", "1e", 0.5, 0.5, 0], ["Pa", "1f", 0, 0.5, 0.5], ["Ti", "1g", 0.5, 0, 0.5], ["S", "2m", 0.2672, 0, 0.7566], ["S", "2n", 0.2695, 0.5, 0.2584]]}}, "values": {"formation_energy_eV_per_atom": -1.691, "energy_above_hull_meV_per_atom": 14, "cohesive_energy_eV_per_atom": 4.94, "band_gap_eV": 0.0, "states_at_fermi_level_per_eV_per_atom": 0.04, "unenhanced_sommerfeld_coefficient_mJ_per_K2_per_mol_of_atoms": 0.09, "density_g_per_cm3": 4.67, "volume_Å3_per_atom": 18.73, "magnetic_order": "antiferromagnetic", "kind_of_order_is_decided_in_this_method": true, "net_moment_μB_per_formula_unit": 0.0, "formation_energy_with_spin_orbit_eV_per_atom": -1.692, "band_gap_with_spin_orbit_eV": 0.0, "states_at_fermi_level_with_spin_orbit_per_eV_per_atom": 0.04, "dimensions_of_bonding": 3, "is_polar": false, "nearest_neighbours_Å": {"Li–S": 2.59, "Ti–S": 2.59, "Pa–S": 2.69}, "neighbours": {"Li1": "6 S (2 at 2.68 and 4 at 2.74 Å) [LiS₆ octahedron, angles 86 to 94°]", "Li2": "6 S (2 at 2.59 and 4 at 2.61 Å) [LiS₆ octahedron, angles 86 to 94°]", "Pa": "6 S (2 at 2.69 and 4 at 2.72 Å) [PaS₆ octahedron, angles 87 to 93°]", "Ti": "6 S (4 at 2.59 and 2 at 2.60 Å) [TiS₆ octahedron, angles 86 to 94°]", "S1": "1 Ti at 2.60 Å, 3 Li (2 at 2.61 and 1 at 2.68 Å) and 2 Pa at 2.72 Å", "S2": "2 Ti at 2.59 Å, 3 Li (1 at 2.59 and 2 at 2.74 Å) and 1 Pa at 2.69 Å"}, "shortest_distances_of_other_pairs_Å": {"Li–Li": 3.7, "Pa–Ti": 3.7, "Pa–Pa": 3.74, "Ti–Ti": 3.74, "Li–Pa": 3.8, "Li–Ti": 3.8}, "lowest_mixture_of_other_formulas": [{"formula": "Pa8TiS17", "space_group": "C2/m", "share_of_atoms": 0.406, "formation_energy_eV_per_atom": -1.912, "structure_is_by_analogy": true}, {"formula": "Li2S", "space_group": "Fm-3m", "share_of_atoms": 0.375, "formation_energy_eV_per_atom": -1.511, "structure_is_from": "the Materials Project"}, {"formula": "TiS", "space_group": "P-6m2", "share_of_atoms": 0.219, "formation_energy_eV_per_atom": -1.651, "structure_is_from": "the Materials Project"}], "energy_above_that_mixture_meV_per_atom": 14}, "notes_on_the_results": {"notes": ["The states at the Fermi level are averaged over about 0.1 eV. Its bands overlap so little that this average may be what gives it most of them, so they and the Sommerfeld coefficient are only rough.", "Through its 6 S, Li1 shares edges with 6 Li, 4 Pa and 2 Ti, and corners with 6 Ti. Through its 6 S, Li2 shares edges with 6 Li, 2 Pa and 4 Ti, and corners with 6 Pa. Through its 6 S, Pa shares edges with 6 Li, 2 Pa and 4 Ti, and corners with 6 Li. Through its 6 S, Ti shares edges with 6 Li, 4 Pa and 2 Ti, and corners with 6 Li.", "The formation energy is relative to bcc Li, tetragonal Pa, ω-Ti (lower in r²SCAN than its usual form) and orthorhombic S₈.", "Any gap is under 0.05 eV, as the valence and conduction bands touch or nearly do. r²SCAN puts the filled 5f levels of protactinium too high and the empty ones too low, which can close a gap.", "With spin–orbit coupling it has no gap, as the valence and conduction bands touch. Without it there is none, as they touch.", "Its bands, in r²SCAN, touch or overlap only slightly, and that functional can close a real gap."]}, "run_times": {"relaxation_and_ground_state": ["The learned potential PET-MAD, first guess at the structure, which DFT may not use (8 atoms): 11 s on 4 vCPUs (AMD EPYC).", "r²SCAN single point, 8 runs (8 atoms): from 7 s (240 k-points, light settings) to 25 s (240 k-points, spin-polarised, light settings) on 4 vCPUs (Intel Xeon), summing to 2.5 min.", "r²SCAN single point, 11 runs (spin-polarised): from 10 s (16 atoms, 120 k-points, light settings) to 33 s (16 atoms, 320 k-points) on 16 vCPUs (Intel Xeon), summing to 3.0 min.", "r²SCAN relaxation (8 atoms, 250 k-points, spin-polarised, 6 steps): 20 s on 16 vCPUs (Intel Xeon).", "r²SCAN single point with band energies, 3 runs (16 atoms, 320 k-points, spin-polarised): from 24 s (bands at 10 k-points) to 38 s (bands at 227 k-points) on 16 vCPUs (Intel Xeon), summing to 88 s.", "r²SCAN single point with density of states (16 atoms, 70 k-points, 560-point k-mesh for the density of states, spin-polarised): 21 s on 16 vCPUs (Intel Xeon).", "r²SCAN+SOC single point with density of states (16 atoms, 70 k-points, 560-point k-mesh for the density of states): 5.1 min on 16 vCPUs (Intel Xeon).", "r²SCAN+SOC single point with band energies (16 atoms, 70 k-points, bands at 13 k-points): 47 s on 16 vCPUs (Intel Xeon).", "Together these used 3.1 vCPU-hours."]}}